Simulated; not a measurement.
{"formula": "SrAg6Al2", "space_group": "P4/mmm", "property": "plasma frequency and Fermi velocity", "method": {"name": "r²SCAN", "program": "The DFT code and BoltzTraP2 26.3.1", "known_error": "In our tests on 28 metals, its plasma frequencies missed the measured ones by 13% in the median and were mostly too high, most of all in the magnets Fe and FeSn, at 1.7 and 2.6 times the measured."}, "notes": ["BoltzTraP2 interpolated the bands from 288 irreducible k-points. The sums over the Fermi surface are at 300 K, without spin–orbit coupling. The plasma frequency is Drude's, unscreened. All electrons are taken to have one mean free path λ, which isn't calculated. Correlations that make electrons heavier are left out."], "structure": {"cell": {"a": 4.591, "c": 8.592}, "sites": [["Sr", "1a", 0, 0, 0], ["Ag", "1b", 0, 0, 0.5], ["Ag", "1d", 0.5, 0.5, 0.5], ["Ag", "4i", 0, 0.5, 0.304], ["Al", "2h", 0.5, 0.5, 0.1556]], "relaxed_in": "r²SCAN", "starting_structure": "a calculated one from the Alexandria database"}, "values": {"plasma_frequency_eV": 5.38, "rms_fermi_velocity_1e5_m_per_s": 7.74, "resistivity_times_mean_free_path_1e-16_ohm_m2": 14.0, "lowest_plasma_frequency_eV": 4.71, "highest_plasma_frequency_eV": 5.69, "resistivity_times_mean_free_path_along_best_axis_1e-16_ohm_m2": 12.4, "resistivity_times_mean_free_path_along_worst_axis_1e-16_ohm_m2": 18.9}, "ground_state": {"method": "r²SCAN", "program": "dft", "energy_above_hull_meV_per_atom": 64, "magnetic_order": "none"}, "notes_on_the_results": {"notes": ["The plasma frequency is 5.69 eV in the ab plane and 4.71 along c, with a root mean square of 5.38. On their own k-mesh, these sums have 0.37 states per eV and atom at the Fermi level.", "The resistivity times λ is 12.4 × 10⁻¹⁶ Ω m² in the ab plane and 18.9 along c, with a harmonic mean of 14.0."]}, "run_times": {"this_property": ["r²SCAN single point with band energies (9 atoms, 294 k-points, bands at 50 k-points): 27 s on 4 vCPUs (Intel Xeon).", "r²SCAN single point with band energies, 4 runs (9 atoms, 294 k-points): from 10 s (bands at 126 k-points) to 15 s (bands at 288 k-points) on 16 vCPUs, summing to 47 s.", "BoltzTraP2, band interpolation and Boltzmann transport, 3 runs (9 atoms, 8 bands): from 16 s (50 irreducible k-points) to 19 s (288 irreducible k-points) on 4 vCPUs (AMD EPYC), summing to 54 s.", "Together these used 18 vCPU-minutes."]}}